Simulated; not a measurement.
{"formula": "C16H14N4S2", "space_group": "Pc", "property": "Bader charges", "method": {"name": "r²SCAN+rVV10, with Bader's analysis of the density", "program": "our DFT code", "known_error": "In our tests on over 100 crystals, our DFT code's and VASP's mean charges of an element differed by 0.01 e in the median, and by about 0.3 e at most, in perchlorates, where our DFT code's match a calculation with all the electrons."}, "notes": ["Sites are numbered by element in the order of the structure's list, and are given only where an element's atoms differ by 0.05 e or more.", "A Bader charge is not an oxidation state: in a salt it's usually smaller, and in an alloy it also counts how the atoms share the space.", "Our own script averages the atoms' charges, and gives any maximum of the density on a bond between two like atoms of a non-metal or metalloid to those atoms.", "The remaining notes are on the crystal's structure and ground state.", "In a crystal of molecules, the gap in r²SCAN+rVV10 was typically 35 to 45% narrower than by G₀W₀ in our tests."], "values": {"mean_charges_e": {"C": 0.24, "H": 0.08, "N": -1.28, "S": 0.1}, "charges_of_unlike_sites_e": {"C1": 0.59, "C2": -0.01, "C3": 1.04, "C4": 0.54, "C5": -0.1, "C6": -0.02, "C7": -0.05, "C8": -0.05, "C9": -0.05, "C10": -0.01, "C11": -0.06, "C12": -0.09, "C13": 0.54, "C14": 1.04, "C15": -0.02, "C16": 0.58, "H1": 0.09, "H2": 0.08, "H3": 0.09, "H4": 0.08, "H5": 0.07, "H6": 0.05, "H7": 0.04, "H8": 0.07, "H9": 0.08, "H10": 0.08, "H11": 0.07, "H12": 0.09, "H13": 0.09, "H14": 0.08}, "mean_basin_volumes_Å3": {"C": 9.9, "H": 6.2, "N": 16.6, "S": 25.5}}, "structure": {"cell": {"a": 13.866, "b": 4.485, "c": 12.024, "beta": 103.61}, "sites": [["C", "2a", 0, -0.0109, 0], ["C", "2a", 0.0603, 0.1134, 0.602], ["C", "2a", 0.1281, 0.2554, 0.9651], ["C", "2a", 0.1577, -0.0168, 0.1274], ["C", "2a", 0.292, 0.4084, 0.4404], ["C", "2a", 0.3666, 0.4178, 0.8944], ["C", "2a", 0.3713, 0.4561, 0.7806], ["C", "2a", 0.4343, 0.2261, 0.9643], ["C", "2a", 0.4414, 0.3022, 0.7375], ["C", "2a", 0.5055, 0.0727, 0.9216], ["C", "2a", 0.5078, 0.1102, 0.8071], ["C", "2a", 0.5773, 0.1375, 0.4955], ["C", "2a", 0.7112, 0.4581, 0.2616], ["C", "2a", 0.7424, 0.1787, 0.1182], ["C", "2a", 0.8107, 0.4694, 0.7971], ["C", "2a", 0.8731, 0.4098, 0.2338], ["H", "2a", 0.0325, 0.2596, 0.6586], ["H", "2a", 0.21, 0.0902, 0.7048], ["H", "2a", 0.2993, 0.4458, 0.5314], ["H", "2a", 0.2997, 0.17, 0.4264], ["H", "2a", 0.3201, 0.3925, 0.2256], ["H", "2a", 0.4318, 0.1969, 0.0533], ["H", "2a", 0.4449, 0.3335, 0.6492], ["H", "2a", 0.5617, -0.0117, 0.7723], ["H", "2a", 0.5661, 0.3644, 0.4619], ["H", "2a", 0.5691, 0.1406, 0.5833], ["H", "2a", 0.6575, 0.4557, 0.8063], ["H", "2a", 0.8386, 0.3294, 0.8708], ["H", "2a", 0.9524, 0.4528, 0.2577], ["H", "2a", 0.9229, 0.0795, 0.4735], ["N", "2a", 0.0328, 0.1742, 0.9307], ["N", "2a", 0.1931, 0.1682, 0.0592], ["N", "2a", 0.6755, 0.2805, 0.1719], ["N", "2a", 0.8399, 0.2351, 0.1436], ["S", "2a", 0.1633, 0.5109, 0.871], ["S", "2a", 0.7074, 0.0654, 0.5015]], "relaxed_in": "r²SCAN+rVV10", "starting_structure": "a measured one from the Crystallography Open Database"}, "ground_state": {"method": "r²SCAN+rVV10", "program": "our DFT code", "energy_above_hull_meV_per_atom": 234, "magnetic_order": "none"}, "notes_on_the_results": {"notes": ["The remaining notes are on the crystal's structure and ground state.", "Its volume ends 7% smaller than in the measured structure from which it began. The calculation leaves out thermal and zero-point expansion."]}, "run_times": {"this_property": ["Our DFT code, r²SCAN+rVV10 single point with Bader charges (72 atoms, 60 k-points): 65 s on 16 vCPUs (Intel Xeon)."]}}